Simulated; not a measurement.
{"formula": "ZrAu8", "space_group": "I4/mmm", "property": "Bader charges", "method": {"name": "r²SCAN, with Bader's analysis of the density", "program": "our DFT code", "known_error": "In our tests on over 100 crystals, our DFT code's and VASP's mean charges of an element differed by 0.01 e in the median, and by about 0.3 e at most, in perchlorates, where our DFT code's match a calculation with all the electrons."}, "notes": ["Sites are numbered by element in the order of the structure's list, and are given only where an element's atoms differ by 0.05 e or more.", "A Bader charge is not an oxidation state: in a salt it's usually smaller, and in an alloy it also counts how the atoms share the space.", "Our own script averages the atoms' charges, and gives any maximum of the density on a bond between two like atoms of a non-metal or metalloid to those atoms.", "Electrons between the atoms, as in an electride, count as an atom's unless the density has a maximum there.", "The values leave out spin–orbit coupling."], "values": {"mean_charges_e": {"Zr": 1.94, "Au": -0.24}, "charges_of_unlike_sites_e": {"Au1": -0.31, "Au2": -0.17}, "mean_basin_volumes_Å3": {"Zr": 12.5, "Au": 18.7}}, "structure": {"cell": {"a": 8.905, "c": 4.09}, "sites": [["Zr", "2a", 0, 0, 0], ["Au", "8h", 0.3362, 0.3362, 0], ["Au", "8i", 0.3309, 0, 0]], "relaxed_in": "r²SCAN", "starting_structure": "a calculated one from the Alexandria database"}, "ground_state": {"method": "r²SCAN", "program": "our DFT code", "energy_above_hull_meV_per_atom": 75, "magnetic_order": "none"}, "run_times": {"this_property": ["Our DFT code, r²SCAN single point with Bader charges (9 atoms, 648 k-points): 22 s on 4 vCPUs (AMD EPYC)."]}}